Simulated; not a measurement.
{"material": "amorphous Ge₃₁Se₆₉", "family": "chalcogenide glasses", "design": {"Ge": 31, "As": 0, "Sb": 0, "Si": 0, "Ga": 0, "chalcogens": {"Se": 100}}, "nominal_atomic_percent": {"Ge": 31, "Se": 69.0}, "method": "A learned potential (a NEP fitted to r²SCAN-D3) cooled 16 melts of about 400 atoms from 1400 K at 0.5 K/ps in LAMMPS. The melts were cooled under 0.1 GPa, which was then released. The densities and neighbours are the potential's, at 300 K, over the 16 that stayed amorphous. The mean coordination counts an atom's neighbours, which lie within 1.18 times the sum of the covalent radii. The neighbours are counted in the same way. The rest are means over small cells, which the potential quenched faster. r²SCAN-D3 in the DFT code relaxed the atoms without spin, in a cell whose volume the potential had set, and HSE06 was run on the result. A gap lies between a cell's highest filled and lowest empty levels at Γ. The gap without tail states leaves about four orbitals per hundred atoms out of each band. The formation energy is from the elements' crystals, with no correction. The quench is many orders of magnitude faster than any real melt's, and the glass has no hydrogen or pores, so a deposited film may be denser or lighter. This composition may crystallise or unmix when it is really melted. In tests r²SCAN-D3 lowered the potential's resting cells by 20 to 75 meV/atom, so the potential's structures are approximate.", "check_against_measurements": {"summary": "This method's density was compared with 44 bulk chalcogenide glasses. It was 5% low on average and 12% low at worst, and a change between any two was off by 4.4% (root mean square). Between like glasses of one series it did no better than keeping the volume of an atom constant. The error follows the composition, for a reason that is unchecked. Ge–As–Se glasses with at most 25% Ge and at least 60% Se were 6 to 10% too light and GeS₂ 12%, while selenides with 33 to 40% Ge were within 2%, glasses with Ga within about 3%, and tellurides 0 to 5% too light. The number density is the same quantity over the known mean mass, so it has the same errors. No deposited film was compared, and nor was any gap, formation energy or coordination number.", "properties": {"density": {"bar": "met", "least_change_taken_as_resolved": "13%"}, "number density": {"bar": "met", "least_change_taken_as_resolved": "13%"}}}, "density_g_per_cm3": {"mean": 3.882, "standard_error": 0.021}, "atoms_per_nm3": {"mean": 30.357, "standard_error": 0.166}, "mean_coordination": {"mean": 2.628, "standard_error": 0.002}, "formation_energy_ev_per_atom": {"mean": -0.169, "standard_error": 0.004}, "r2scan_gap_ev": {"mean": 0.874, "standard_error": 0.061}, "r2scan_gap_without_tail_states_ev": {"mean": 1.628, "standard_error": 0.029}, "hse06_gap_ev": {"mean": 1.321, "standard_error": 0.065}, "hse06_gap_without_tail_states_ev": {"mean": 2.196, "standard_error": 0.033}, "each_glass_density_g_per_cm3": [3.909, 3.868, 3.77, 3.851, 3.868, 3.967, 3.926, 3.976, 3.719, 3.896, 3.874, 4.064, 3.799, 3.833, 3.949, 3.839], "neighbours": {"Ge": {"Ge": {"number": 0.015, "distance_angstrom": 2.58}, "Se": {"number": 3.961, "distance_angstrom": 2.395}}, "Se": {"Ge": {"number": 1.78, "distance_angstrom": 2.395}, "Se": {"number": 0.242, "distance_angstrom": 2.368}}}, "small_cells": {"asked": 6, "relaxed": 6, "with_hse06": 6, "whose_relaxation_ended_early": 0, "with_crystalline_order": 0}, "run_times": ["a learned potential's quench at 0.5 K/ps in LAMMPS, 4 melts to a run, 4 runs (400 atoms): 5,438 to 5,579 s each on 4 vCPUs (AMD EPYC).", "a learned potential's quench of 6 small cells in LAMMPS (81 atoms): 203 s on 4 vCPUs (AMD EPYC).", "r²SCAN-D3 relaxation, 6 runs (80 to 81 atoms): 71 to 384 s each on 16 vCPUs (AMD EPYC).", "r²SCAN-D3 single point, 6 runs (80 to 81 atoms): 11 to 34 s each on 16 vCPUs (AMD EPYC, Intel Xeon).", "HSE06 single point, 6 runs (80 to 81 atoms): 32 to 120 s each on 16 vCPUs (AMD EPYC, Intel Xeon)."]}